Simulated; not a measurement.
{"formula": "Y3CoNi", "space_group": "C2/m", "property": "magnetic ground state among collinear orders", "method": {"name": "r²SCAN", "program": "dft", "known_error": "On metals of V to Ni other than oxides and halides in our tests, it told rightly whether a magnet has a net moment or is an antiferromagnet in 82 of 96, made strong magnets' net moments 14% too large on average, and gave moments to 13 of 22 that have no magnetic order. Its competing phases and elements may have used any of our builds. Put on one zero, their energies agreed within 0.13 meV per atom in nine of ten, but about one magnetic run in fifty ended in another state."}, "notes": ["The moments are spins alone, and a site's is that within a sphere whose radius is about 0.4 of its atom's shortest bond.", "A label such as Y1 counts that element's sites, in the structure's order.", "r²SCAN puts the magnetic metals Cr, Fe and Co too low in energy beside many of their compounds, so one that has been made can seem unstable, most of all where that element is among its competing phases.", "Plain r²SCAN's moments in the antiferromagnetic metals that we tested were about right where the measured ones are large, but 1 to 2 μB too high where those are about 2 μB or less. Plain r²SCAN also gives moments, small or large, to many metals that have no magnetic order."], "caution": "Some of these results are doubtful; see the notes after them.", "values": {"magnetic_order": "antiferromagnetic", "kind_of_order_is_decided_in_this_method": true, "net_moment_μB_per_formula_unit": 0.0, "site_moments_μB": {"Y1": [0.14, -0.14], "Y2": [0.17, -0.17], "Y3": [0.03, -0.03], "Co": [1.32, -1.32], "Ni": [0.11, -0.11]}, "list_of_orders": [{"order": "the ground state's order (spins opposed in none of the Co–Co pairs at 3.69 Å, all at 4.74 Å, none at 5.63 Å and none at 6.61 Å)", "energy_meV_per_magnetic_atom": -25}, {"order": "spins opposed in none of the Co–Co pairs at 3.69 Å, all at 4.74 Å, all at 5.63 Å and none at 6.61 Å", "energy_meV_per_magnetic_atom": -19.1}, {"order": "spins opposed in none of the Co–Co pairs at 3.69 Å, all at 4.74 Å, none at 5.63 Å and all at 6.61 Å", "energy_meV_per_magnetic_atom": -17.5}, {"order": "spins opposed in none of the Co–Co pairs at 3.69 Å, all at 4.74 Å, all at 5.63 Å and all at 6.61 Å", "energy_meV_per_magnetic_atom": -10.8}, {"order": "parallel spins", "energy_meV_per_magnetic_atom": 0}, {"order": "spins opposed in all of the Co–Co pairs at 3.69 Å, half at 4.74 Å, half at 5.63 Å and none at 6.61 Å (1.0 μB on Co)", "energy_meV_per_magnetic_atom": 75}]}, "structure": {"cell": {"a": 13.293, "b": 3.707, "c": 9.646, "beta": 105.93}, "sites": [["Y", "4i", 0.099, 0, 0.1768], ["Y", "4i", 0.3561, 0, 0.1348], ["Y", "4i", 0.3682, 0, 0.5053], ["Co", "4i", 0.2399, 0, 0.7226], ["Ni", "4i", 0.0384, 0, 0.638]], "relaxed_in": "r²SCAN", "starting_structure": "a guess, made by putting other elements into another crystal's structure, and relaxing or resizing it with learned potentials"}, "ground_state": {"method": "r²SCAN", "program": "dft", "energy_above_hull_meV_per_atom": 42}, "notes_on_the_results": {"notes": ["By their coarse meshes of k-points, the list's energies can be several meV off.", "Spins are parallel out to 3.71 Å, and opposed in all of the Co–Co pairs at 4.75 Å and in none at 5.60 Å.", "This is the lowest state found from 16 collinear starts. The list's distances and energies, per Co, are from rougher runs with fewer k-points, on the structure relaxed from parallel spins. With the two compared states relaxed and with the full k-points, this state lies 26 meV per Co below the state whose large Co spins are parallel. The list leaves out further states, from +9.7 up."]}}